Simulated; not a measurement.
{"formula": "Y2Ni4GaSi3", "space_group": "P-4m2", "property": "Bader charges", "method": {"name": "r²SCAN, with Bader's analysis of the density", "program": "our DFT code", "known_error": "In our tests on over 100 crystals, our DFT code's and VASP's mean charges of an element differed by 0.01 e in the median, and by about 0.3 e at most, in perchlorates, where our DFT code's match a calculation with all the electrons."}, "notes": ["Sites are numbered by element in the order of the structure's list, and are given only where an element's atoms differ by 0.05 e or more.", "A Bader charge is not an oxidation state: in a salt it's usually smaller, and in an alloy it also counts how the atoms share the space.", "Our own script averages the atoms' charges, and gives any maximum of the density on a bond between two like atoms of a non-metal or metalloid to those atoms.", "Electrons between the atoms, as in an electride, count as an atom's unless the density has a maximum there."], "structure": {"cell": {"a": 3.954, "c": 9.569}, "sites": [["Y", "2g", 0, 0.5, 0.2481], ["Ni", "1a", 0, 0, 0], ["Ni", "1b", 0.5, 0.5, 0], ["Ni", "2g", 0, 0.5, 0.6346], ["Ga", "1c", 0.5, 0.5, 0.5], ["Si", "1d", 0, 0, 0.5], ["Si", "2g", 0, 0.5, 0.8733]], "relaxed_in": "r²SCAN", "starting_structure": "a calculated one from the Alexandria database"}, "values": {"mean_charges_e": {"Y": 1.75, "Ni": -0.76, "Ga": 0.06, "Si": -0.17}, "charges_of_unlike_sites_e": {"Ni1": -0.59, "Ni2": -0.59, "Ni3": -0.93}, "mean_basin_volumes_Å3": {"Y": 14.3, "Ni": 14.9, "Ga": 14.3, "Si": 15.7}}, "ground_state": {"method": "r²SCAN", "program": "our DFT code", "energy_above_hull_meV_per_atom": 5, "magnetic_order": "none"}, "run_times": {"this_property": ["Our DFT code, r²SCAN single point with Bader charges (10 atoms, 588 k-points): 42 s on 4 vCPUs (AMD EPYC)."]}}